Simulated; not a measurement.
{"formula": "LaPd4Zn2Al", "space_group": "R-3m", "property": "relaxed structure and formation energy", "method": {"name": "r²SCAN", "program": "dft", "known_error": "On alloys and other crystals with few anions or none in our tests, it missed measured formation enthalpies by 0.05 eV per atom and volumes by 1.5% on average. Its competing phases and elements may have used any of our builds. Put on one zero, their energies agreed within 0.13 meV per atom in nine of ten, but about one magnetic run in fifty ended in another state."}, "notes": ["A learned potential took the relaxation's first steps, and DFT finished it. No distortion of lower symmetry was looked for, except any that an order of spins or orbitals brings, so the crystal may be unstable against one.", "The hull is built from a list of measured and predicted phases of these elements, in the same method. Most of those were relaxed by a learned potential and then loosely by DFT, which in a few left the potential's cell as it was.", "In our tests the cohesive energies of 22 transition metals missed by 0.4 eV per atom on average, and a compound carries its elements' errors in proportion.", "The states at the Fermi level are averaged over about 0.1 eV.", "A label such as Pd1 counts that element's sites, in the structure's order.", "Our list of phases has no other structure of this formula, so none was compared."], "values": {"formation_energy_eV_per_atom": -0.726, "energy_above_hull_meV_per_atom": 56, "cohesive_energy_eV_per_atom": 4.08, "band_gap_eV": 0.0, "states_at_fermi_level_per_eV_per_atom": 0.42, "unenhanced_sommerfeld_coefficient_mJ_per_K2_per_mol_of_atoms": 0.98, "density_g_per_cm3": 8.64, "volume_Å3_per_atom": 17.35, "magnetic_order": "none", "dimensions_of_bonding": 3, "is_polar": false, "nearest_neighbours_Å": {"Pd–Al": 2.5, "Pd–Zn": 2.56, "La–Pd": 3.1}, "neighbours": {"La": "8 Pd (6 at 3.10 and 2 at 3.53 Å) and 6 Zn at 3.54 Å", "Pd1": "3 Al at 2.61 Å, 4 Zn (3 at 2.66 and 1 at 2.69 Å), 6 Pd (3 at 2.97 and 3 at 2.99 Å) and 1 La at 3.53 Å", "Pd2": "1 Al at 2.50 Å, 3 Zn at 2.56 Å, 3 Pd at 2.97 Å and 3 La at 3.10 Å", "Zn": "7 Pd (3 at 2.56, 3 at 2.66 and 1 at 2.69 Å), 3 Al at 3.08 Å and 3 La at 3.54 Å", "Al": "8 Pd (2 at 2.50 and 6 at 2.61 Å) [cube]"}, "lowest_mixture_of_other_formulas": [{"formula": "LaPd3Zn2", "space_group": "P6/mmm", "share_of_atoms": 0.75, "formation_energy_eV_per_atom": -0.733, "structure_is_by_analogy": true}, {"formula": "PdAl", "space_group": "P2_13", "share_of_atoms": 0.25, "formation_energy_eV_per_atom": -0.926, "structure_is_from": "the Materials Project"}], "energy_above_that_mixture_meV_per_atom": 56}, "structure": {"cell": {"a": 4.279, "c": 26.267}, "sites": [["La", "3a", 0, 0, 0], ["Pd", "6c", 0, 0, 0.1345], ["Pd", "6c", 0, 0, 0.4049], ["Zn", "6c", 0, 0, 0.2369], ["Al", "3b", 0, 0, 0.5]], "relaxed_in": "r²SCAN", "before_relaxation": {"source": "a calculated one from the Alexandria database", "space_group": "R-3m", "cell": {"a": 4.338, "c": 26.098}, "sites": [["La", "3a", 0, 0, 0], ["Pd", "6c", 0, 0, 0.1339], ["Pd", "6c", 0, 0, 0.4038], ["Zn", "6c", 0, 0, 0.2385], ["Al", "3b", 0, 0, 0.5]]}}, "notes_on_the_results": {"notes": ["The formation energy is relative to double hcp La, fcc Pd (ferromagnetic in r²SCAN, unlike the real metal; the moments lower that metal by about 10 meV per Pd atom), hcp Zn and fcc Al.", "No lower state came from starting with parallel spins."]}, "run_times": {"relaxation_and_ground_state": ["The learned potential PET-MAD, first guess at the structure, which DFT may not use (8 atoms): 13 s on 4 vCPUs (AMD EPYC).", "r²SCAN single point, 5 runs (8 atoms): from 9 s (256 k-points, light settings) to 17 s (722 k-points) on 4 vCPUs (AMD EPYC), summing to 60 s.", "r²SCAN relaxation, 2 runs (8 atoms): 9 s (338 k-points, 6 steps) and 11 s (722 k-points, 4 steps) on 16 vCPUs (AMD EPYC).", "r²SCAN single point with band energies (8 atoms, 392 k-points, bands at 156 k-points): 22 s on 4 vCPUs (AMD EPYC).", "Together these used 12 vCPU-minutes."]}}